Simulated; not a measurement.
{"material": "amorphous SiO₂/largely crystalline HfO₂ with an oxide layer of 75% Lu and 25% Ca", "family": "dipole layers between amorphous silica and largely crystalline hafnia", "design": {"dopant": "Ca", "codopant": "Lu", "share": 75}, "added_cations_1e14_per_cm2": {"Ca": 1.81, "Lu": 5.44}, "method": "Learned potentials made this structure. NEP89 quenched the two films, and PET-MAD relaxed them, and then, with every mass set to 25 u, melted the middle of the stack at 5000 K, held it at 3200 K for 4.5 ps, cooled it to 1400 K in 9 ps and then to 100 K, and relaxed it. r²SCAN at 500 eV (PAW, Γ point, dipole correction) then relaxed it for up to 12 steps, towards 0.12 eV/Å. Atoms tagged 0 stayed where the potentials put them, and those tagged 2 moved as one body. The undoped stacks' and crystalline oxides' values were calculated beforehand in the DFT code, with the same PAW files. A threshold shift is the vacuum step of a blank, which is the same stack with a layer of HfO₂, less this stack's.", "check_against_measurements": "This method missed its check: for six elements, differences between mean shifts were 0.32 V off, where 0.25 was allowed and predicting no change gives 0.44. That supports a large change's direction, and not its size. The other quantities are unchecked. No measured shift was compared for Ca. No measured shift was compared for Lu.", "limits": "There is no silicon channel, gate metal or fixed charge, and the layer was put at the interface by hand. The potentials have no explicit long-range electrostatics. PET-MAD's energies favour large dipoles more than r²SCAN's do, so it probably exaggerates differences between layers. The slab's free faces can set its gap. The melt's height is fixed by an assumed volume for each oxide, which the added thickness mostly repeats.", "note": "This is one small glass. Its step scatters from glass to glass by 0.6 to 1.2 V, depending on the layer, so only the mean of many is a prediction. A state's shares are as the DFT code divides it among the atoms, and another division would give other shares.", "zero_of_the_shifts": "The blank only adds HfO₂ to HfO₂, which should shift nothing, yet its vacuum step lies 0.26 ± 0.05 V from that of the stack with no layer, for an unknown cause. So the zero of these shifts is unsure by about that much, and those from the blank were mostly more negative than the measured ones.", "threshold_shift_of_all_cells_V": {"mean": -0.442, "standard_error": 0.078, "cells": 128, "mean_from_the_stack_with_no_layer": -0.178}, "r2SCAN": {"vacuum_step_hafnia_less_silica_eV": -1.655, "slab_gap_eV": 3.71, "highest_filled_state_shares": {"Si": 0.02, "O": 0.9, "Hf": 0.01, "Lu": 0.07, "Ca": 0.0}, "lowest_empty_state_shares": {"Si": 0.0, "O": 0.39, "Hf": 0.61, "Lu": 0.0, "Ca": 0.0}, "threshold_shift_V": 0.111, "largest_force_left_eV_per_angstrom": 0.115, "dopants": {"Ca": {"effective_coordination_number": 5.06, "oxygen_bond_angstrom": 2.414, "share_of_its_oxygens_on_Si": 0.2, "share_of_its_oxygens_on_Hf": 0.7}, "Lu": {"effective_coordination_number": 4.89, "oxygen_bond_angstrom": 2.159, "share_of_its_oxygens_on_Si": 0.38, "share_of_its_oxygens_on_Hf": 0.58}}, "Si_O_Si_bridges": 45, "oxygens_on_one_Si": 7, "O_O_bonds": 0}, "structure_from_the_learned_potentials": {"cell_angstrom": [10.5, 10.5, 29.0], "elements": "Si O Si Si Si O O O O Si O O Si O O O O O Si O O Si O O Si Si O Si O Si O O O O Si O O Si O Si O O O Si Si O Si Si Si O Si O O O Si O O O O O O O O Si O O O O O Si O O Hf O Hf O O O O O O Hf O O O Hf Hf O Hf O O Hf Hf Hf O O Hf O Hf O O Hf Hf Hf O Hf O O O Hf O O Hf Hf Hf O O O O O O Hf O O Hf O O O O O O O O O O Hf O O Hf Hf O O O O Lu Ca Lu O O O Lu O Lu O Ca O O O O Lu O O Lu", "tags": "0000100111000100000111001101100111011011100001101100001110011011110010002212121222122121222221112111211221222211221221211221112222211111121111111111111111111111111", "positions_angstrom": [[8.664, 9.329, 6.403], [10.185, 8.838, 6.342], [7.684, 6.596, 6.256], [7.259, 2.282, 8.682], [7.955, 8.544, 11.854], [2.057, 10.131, 6.324], [5.978, 1.662, 7.888], [2.393, 5.4, 11.169], [3.602, 7.561, 12.002], [2.728, 2.351, 9.292], [9.453, 3.037, 5.409], [3.985, 9.291, 7.799], [4.941, 5.082, 6.429], [10.304, 10.378, 9.916], [10.035, 4.465, 7.658], [1.264, 8.725, 8.388], [8.048, 9.364, 7.923], [1.68, 3.224, 8.456], [7.469, 8.053, 8.723], [7.502, 8.722, 16.158], [3.503, 7.313, 9.497], [3.596, 9.175, 11.564], [6.226, 5.941, 5.913], [8.746, 0.332, 5.793], [5.177, 4.374, 9.397], [3.596, 6.369, 10.833], [8.416, 2.32, 7.567], [9.119, 0.653, 10.731], [4.091, 3.174, 9.571], [5.539, 1.998, 6.343], [4.389, 0.881, 6.072], [9.611, 5.17, 12.062], [0.41, 7.968, 10.832], [7.965, 1.427, 9.886], [3.386, 0.126, 7.114], [2.03, 1.911, 10.695], [0.352, 4.889, 10.041], [2.026, 5.938, 6.277], [8.349, 10.155, 11.746], [4.226, 9.842, 14.469], [6.666, 3.667, 9.344], [6.88, 1.986, 5.42], [7.811, 8.13, 5.655], [4.512, 8.522, 9.101], [0.859, 4.606, 8.572], [9.922, 1.838, 11.611], [1.074, 2.106, 11.977], [1.22, 8.806, 6.766], [0.728, 5.135, 11.642], [4.94, 5.439, 10.616], [9.922, 4.499, 6.03], [8.8, 5.603, 5.634], [1.813, 5.718, 7.878], [5.887, 7.891, 8.582], [0.272, 7.839, 12.455], [0.987, 6.415, 12.884], [6.708, 8.146, 12.752], [4.932, 5.23, 8.033], [3.539, 5.602, 5.811], [2.268, 9.647, 10.732], [5.788, 10.195, 14.596], [0.9, 5.006, 5.513], [4.768, 9.399, 10.444], [0.946, 9.191, 9.907], [7.903, 8.069, 10.281], [9.191, 7.914, 12.74], [4.967, 3.49, 6.119], [1.839, 7.519, 6.024], [1.074, 8.829, 13.438], [8.409, 1.913, 5.996], [7.998, 6.759, 7.871], [3.024, 1.074, 8.357], [6.25, 5.286, 22.065], [7.362, 3.536, 21.774], [7.366, 5.315, 18.104], [10.083, 0.034, 21.577], [9.382, 0.627, 15.514], [7.692, 1.787, 23.588], [8.619, 9.039, 19.403], [4.883, 1.783, 23.54], [10.082, 3.529, 21.573], [3.586, 0.033, 23.163], [4.322, 3.912, 15.094], [2.114, 0.032, 21.771], [7.363, 0.038, 21.775], [10.005, 3.653, 19.391], [0.998, 1.783, 22.054], [3.652, 5.013, 19.282], [1.0, 8.783, 22.056], [2.441, 8.784, 23.586], [2.441, 1.786, 23.58], [8.838, 3.533, 23.161], [1.0, 5.282, 22.055], [5.01, 3.508, 19.364], [1.708, 5.585, 15.78], [1.41, 1.358, 13.327], [6.251, 8.787, 22.063], [3.157, 7.372, 18.353], [1.911, 1.559, 18.119], [0.73, 5.367, 19.915], [4.834, 0.036, 21.58], [1.722, 8.718, 17.988], [7.124, 8.557, 18.112], [8.837, 0.036, 23.163], [7.694, 5.284, 23.591], [9.829, 7.0, 19.489], [10.135, 1.784, 23.533], [4.884, 5.285, 23.539], [2.112, 7.033, 21.773], [6.247, 1.786, 22.064], [9.16, 1.834, 18.626], [6.24, 10.425, 17.821], [3.586, 7.032, 23.165], [3.584, 3.533, 23.164], [6.233, 3.933, 15.302], [10.081, 7.032, 21.573], [4.884, 8.783, 23.536], [0.69, 8.747, 19.896], [2.441, 5.283, 23.585], [0.547, 10.45, 17.892], [0.861, 1.668, 19.944], [8.84, 7.034, 23.164], [7.694, 8.79, 23.59], [1.11, 3.484, 18.15], [9.871, 0.125, 19.485], [8.696, 5.223, 19.74], [4.833, 7.034, 21.58], [10.136, 5.282, 23.53], [4.833, 3.534, 21.581], [2.113, 3.535, 21.768], [10.136, 8.779, 23.532], [4.248, 8.173, 14.811], [5.927, 6.924, 17.958], [7.505, 2.438, 15.967], [6.012, 1.79, 19.984], [9.557, 2.462, 16.356], [3.79, 2.077, 18.655], [7.362, 7.037, 21.78], [4.911, 0.209, 19.307], [4.66, 6.8, 19.493], [6.988, 3.846, 13.522], [8.508, 7.003, 17.903], [3.076, 10.195, 18.6], [1.196, 1.881, 16.239], [2.294, 7.258, 14.588], [9.805, 5.857, 15.951], [7.24, 0.356, 15.864], [7.086, 5.738, 15.802], [3.811, 10.018, 12.886], [3.17, 0.131, 15.351], [1.006, 0.006, 14.953], [9.888, 3.725, 14.885], [6.354, 7.669, 14.739], [1.473, 8.585, 16.027], [2.197, 3.402, 14.709], [6.114, 5.287, 19.934], [5.689, 8.775, 19.821], [1.094, 3.678, 12.443], [6.008, 3.88, 17.689], [2.016, 5.432, 17.954], [0.53, 6.984, 17.902], [9.102, 4.25, 17.499], [8.924, 3.557, 12.98]]}, "structure_after_r2SCAN": {"cell_angstrom": [10.5, 10.5, 29.0], "elements": "Si O Si Si Si O O O O Si O O Si O O O O O Si O O Si O O Si Si O Si O Si O O O O Si O O Si O Si O O O Si Si O Si Si Si O Si O O O Si O O O O O O O O Si O O O O O Si O O Hf O Hf O O O O O O Hf O O O Hf Hf O Hf O O Hf Hf Hf O O Hf O Hf O O Hf Hf Hf O Hf O O O Hf O O Hf Hf Hf O O O O O O Hf O O Hf O O O O O O O O O O Hf O O Hf Hf O O O O Lu Ca Lu O O O Lu O Lu O Ca O O O O Lu O O Lu", "tags": "0000100111000100000111001101100111011011100001101100001110011011110010002212121222122121222221112111211221222211221221211221112222211111121111111111111111111111111", "positions_angstrom": [[8.664, 9.329, 6.403], [10.185, 8.838, 6.342], [7.684, 6.596, 6.256], [7.259, 2.282, 8.682], [7.896, 8.552, 11.832], [2.057, 10.131, 6.324], [5.978, 1.662, 7.888], [2.375, 5.421, 11.155], [3.591, 7.543, 12.013], [2.746, 2.358, 9.267], [9.453, 3.037, 5.409], [3.985, 9.291, 7.799], [4.941, 5.082, 6.429], [10.265, 10.355, 9.856], [10.035, 4.465, 7.658], [1.264, 8.725, 8.388], [8.048, 9.364, 7.923], [1.68, 3.224, 8.456], [7.469, 8.053, 8.723], [7.644, 8.635, 15.678], [3.501, 7.316, 9.495], [3.534, 9.182, 11.578], [6.226, 5.941, 5.913], [8.746, 0.332, 5.793], [5.186, 4.378, 9.394], [3.59, 6.358, 10.806], [8.416, 2.32, 7.567], [9.107, 0.623, 10.693], [4.101, 3.181, 9.564], [5.539, 1.998, 6.343], [4.389, 0.881, 6.072], [9.549, 5.174, 11.979], [0.29, 7.928, 10.738], [7.943, 1.416, 9.888], [3.386, 0.126, 7.114], [2.04, 1.867, 10.632], [0.329, 4.937, 10.008], [2.026, 5.938, 6.277], [8.348, 10.15, 11.743], [4.302, 9.997, 14.488], [6.677, 3.673, 9.339], [6.88, 1.986, 5.42], [7.811, 8.13, 5.655], [4.512, 8.522, 9.101], [0.859, 4.606, 8.572], [9.935, 1.801, 11.541], [1.079, 2.099, 11.89], [1.22, 8.806, 6.766], [0.68, 5.143, 11.598], [4.943, 5.442, 10.62], [9.922, 4.499, 6.03], [8.8, 5.603, 5.634], [1.813, 5.718, 7.878], [5.887, 7.891, 8.582], [0.166, 7.822, 12.36], [0.896, 6.414, 12.809], [6.609, 8.197, 12.685], [4.932, 5.23, 8.033], [3.539, 5.602, 5.811], [2.205, 9.602, 10.739], [5.682, 10.764, 14.316], [0.9, 5.006, 5.513], [4.714, 9.404, 10.465], [0.9, 9.166, 9.886], [7.891, 8.07, 10.273], [9.098, 7.865, 12.719], [4.967, 3.49, 6.119], [1.839, 7.519, 6.024], [1.018, 8.854, 13.217], [8.409, 1.913, 5.996], [7.998, 6.759, 7.871], [3.024, 1.074, 8.357], [6.674, 5.264, 21.607], [7.786, 3.514, 21.316], [7.808, 5.272, 17.721], [10.508, 0.012, 21.119], [9.565, 0.524, 15.176], [8.117, 1.765, 23.13], [9.048, 9.043, 18.909], [5.308, 1.761, 23.082], [10.506, 3.507, 21.115], [4.01, 0.011, 22.706], [4.395, 4.012, 15.174], [2.538, 0.01, 21.314], [7.788, 0.016, 21.317], [10.53, 3.638, 18.938], [1.423, 1.761, 21.596], [4.077, 4.998, 18.834], [1.424, 8.761, 21.598], [2.866, 8.762, 23.128], [2.865, 1.764, 23.122], [9.262, 3.511, 22.704], [1.424, 5.26, 21.597], [5.379, 3.459, 18.939], [1.952, 5.593, 15.305], [1.528, 1.362, 13.197], [6.675, 8.765, 21.605], [3.607, 7.35, 17.866], [2.364, 1.505, 17.552], [1.177, 5.36, 19.471], [5.258, 0.014, 21.122], [2.155, 8.694, 17.586], [7.504, 8.533, 17.691], [9.262, 0.014, 22.705], [8.119, 5.262, 23.133], [10.246, 6.987, 19.034], [10.56, 1.762, 23.075], [5.309, 5.263, 23.081], [2.537, 7.011, 21.315], [6.672, 1.764, 21.606], [9.581, 1.823, 18.188], [6.595, 10.379, 17.379], [4.011, 7.01, 22.707], [4.008, 3.511, 22.706], [6.325, 3.819, 15.113], [10.505, 7.01, 21.115], [5.308, 8.761, 23.078], [1.11, 8.742, 19.448], [2.865, 5.261, 23.127], [0.964, 10.415, 17.387], [1.308, 1.613, 19.466], [9.264, 7.012, 22.706], [8.118, 8.768, 23.132], [1.719, 3.46, 17.816], [10.324, 0.118, 19.016], [9.151, 5.207, 19.319], [5.257, 7.012, 21.122], [10.56, 5.259, 23.072], [5.257, 3.512, 21.123], [2.537, 3.513, 21.31], [10.56, 8.757, 23.074], [4.49, 8.347, 14.811], [6.324, 6.881, 17.491], [7.688, 2.34, 15.576], [6.42, 1.764, 19.55], [9.703, 2.4, 15.986], [4.258, 2.005, 18.142], [7.786, 7.015, 21.322], [5.3, 0.193, 18.882], [5.076, 6.765, 19.04], [6.841, 3.795, 13.243], [8.89, 6.982, 17.448], [3.448, 10.15, 18.328], [1.278, 1.979, 15.873], [2.527, 7.317, 14.2], [10.098, 5.796, 15.385], [7.415, 0.265, 15.375], [7.392, 5.548, 15.466], [3.613, 9.95, 12.969], [3.274, 0.246, 15.504], [1.113, -0.03, 14.78], [9.948, 3.684, 14.509], [6.442, 7.371, 14.608], [1.741, 8.536, 15.65], [2.333, 3.442, 14.42], [6.54, 5.269, 19.493], [6.135, 8.732, 19.378], [1.09, 3.675, 12.302], [6.461, 3.811, 17.337], [2.464, 5.42, 17.447], [0.961, 6.961, 17.497], [9.568, 4.222, 17.104], [8.799, 3.51, 12.75]]}, "run_times": ["melt and quench of 2 cells with the learned potential PET-MAD, 64 runs (163 atoms): 2,431 to 6,362 s each on 4 vCPUs (AMD EPYC, Intel Xeon).", "r²SCAN relaxation, 128 runs (163 atoms): 152 to 1,458 s each on 16 vCPUs (AMD EPYC, Intel Xeon).", "HSE06 single point, 4 runs (163 atoms): 861 to 1,273 s each on 16 vCPUs (AMD EPYC, Intel Xeon)."]}